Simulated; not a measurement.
{"formula": "HgPoCl", "space_group": "C2/m", "property": "refractive index and optical absorption", "method": {"name": "r²SCAN with spin–orbit coupling, by independent particles, with the shift that would give HSE06's gap without the coupling, and without excitons, local fields or phonons", "program": "dft", "known_error": "In our tests it missed 15 measured gaps of compounds of Tl, Pb or Bi by 0.4 eV on average, mostly too low, and eight refractive indices were 4% too high."}, "notes": ["Each transition is smeared by 0.1 eV, which limits how well an onset is placed.", "The remaining notes are on the crystal's structure and ground state.", "Nearly all the compounds of Po from which the hull is built are copies of like elements' compounds, so a missing competing phase is likelier than usual.", "The ground state's two gaps alone don't show whether spin–orbit coupling has inverted the bands.", "Without spin–orbit coupling, the gap in r²SCAN+rVV10 of a compound of Pb, Bi or Po can be far wider than the real one, as it is in PbTe and Bi₂Te₃."], "caution": "Some of these results are doubtful; see the notes after them.", "values": {"refractive_index_at_long_wavelengths": 3.46, "electronic_permittivity": 12.0, "refractive_index_at_589_nm": 2.91, "refractive_index_at_589_nm_by_polarisation": {"along b": 2.91, "at 36° from c": 2.55, "at 42° from a": 3.57}, "birefringence_at_long_wavelengths": 2.044, "birefringence_at_589_nm": 1.024, "abbe_number": null, "onset_of_direct_absorption_at_1_per_μm_eV": 0.83, "onset_above_band_gap_eV": 0.2, "onset_of_direct_absorption_at_10_per_μm_eV": 0.85, "direct_absorption_at_589_nm_per_μm": 28, "efficiency_of_an_ideal_solar_cell_0.5_μm_thick_by_direct_absorption_percent": 17.2}, "structure": {"cell": {"a": 11.819, "b": 4.748, "c": 7.044, "beta": 96.04}, "sites": [["Hg", "4i", 0.0971, 0, 0.2912], ["Po", "4i", 0.3785, 0, 0.9215], ["Cl", "4i", 0.1367, 0, 0.6571]], "relaxed_in": "r²SCAN+rVV10", "starting_structure": "a guess, made by putting other elements into another crystal's structure, with its cell estimated from like compounds, by learned potentials and a fit to DFT's volumes"}, "ground_state": {"method": "r²SCAN+rVV10", "program": "dft", "energy_above_hull_meV_per_atom": 51, "magnetic_order": "none"}, "notes_on_the_results": {"notes": ["Every transition is moved up by 0.34 eV, which without the coupling would make the least direct gap 0.87 eV, as in HSE06. The coupling narrows r²SCAN's least direct gap by 0.03 eV, to 0.50 eV, which the shift makes 0.83 eV. It narrows r²SCAN's band gap by 0.02 eV, and the same change turns the 0.65 eV in HSE06 into 0.63 eV.", "The absorption at 589 nm is rough: near that height above the edge, a sum on this k-mesh without the coupling is up to 20% off the converged absorption. The absorption that is given below without the coupling is the converged one.", "Some polarisation reaches 1 per μm at 0.83 eV, and at 1.28 eV all of them do, a spread of 0.45 eV. The first polarisation lies along b and the last at 19° from c, 90° apart.", "Up to 8 eV, the mean ε₂, smoothed by 0.1 eV, has peaks of 9.8 at 0.9 eV, 8.0 at 2.4 eV, 7.9 at 3.5 eV and 4.7 at 5.0 eV.", "Light of 589 nm lies above the direct gap, so the index there is the real part of a complex one, which we haven't tested and which can change fast with the wavelength. The mean index doesn't rise from 656 nm to 486, where it is 3.18 and 2.47, so it has no Abbe number.", "Sunlight (AM1.5G) offers 61.3 mA/cm² above the band gap of 0.63 eV, of which a film 500 nm thick on a mirror, with no reflection at its front, absorbs 52.8 by direct transitions. With only the radiative loss of a perfect absorber with that gap, a film's efficiency would be 17.2%.", "Without the coupling, by the same functional and shift, absorption would reach 1 per μm at 0.87 eV, which is 0.22 eV above its band gap of 0.65 eV; the spread between polarisations would be 0.96 eV; at 589 nm the absorption would be 13 per μm and the index 3.16; a film's efficiency would be 17.9%.", "The onsets share the error of HSE06's gap. In our tests on 27 semiconductors to which it gave under 1 eV, HSE06 missed the measured gap by 0.2 eV on average.", "The remaining notes are on the crystal's structure and ground state.", "The crystal's relaxation began in space group P-1 with 6 atoms in the primitive cell, and ended within 0.03 Å of the higher symmetry of space group C2/m."]}, "run_times": {"this_property": ["r²SCAN single point, 2 runs (6 atoms): 14 s (60 k-points) and 46 s (210 k-points) on 4 vCPUs (Intel Xeon).", "r²SCAN single point with band energies (6 atoms, 140 k-points, bands at 326 k-points): 18 s on 16 vCPUs (Intel Xeon).", "r²SCAN single point with band energies, 5 runs (6 atoms, 140 k-points): from 35 s (bands at 30 k-points) to 47 s (bands at 75 k-points) on 4 vCPUs (Intel Xeon), summing to 3.5 min.", "HSE06 single point with band energies (6 atoms, 90 k-points, bands at 6 k-points): 44 s on 16 vCPUs (Intel Xeon).", "r²SCAN+SOC single point with band energies (6 atoms, 80 k-points, with a search for the band edges over many further k-points): 2.9 min on 16 vCPUs (Intel Xeon).", "r²SCAN+SOC ground state and band symmetries (6 atoms, 144 k-points): 42 s on 16 vCPUs (Intel Xeon).", "r²SCAN+SOC single point with independent-particle optics (6 atoms, 140 k-points, 1,120-point k-mesh for the optics, 70 empty bands): 29 min on 16 vCPUs (Intel Xeon).", "r²SCAN single point with independent-particle optics (6 atoms, 140 k-points, 1,120-point k-mesh for the optics, 35 empty bands): 2.2 min on 16 vCPUs (Intel Xeon).", "r²SCAN single point with independent-particle optics (6 atoms, 192 k-points, 35 empty bands, k·p interpolation between the k-points): 26 min on 4 vCPUs (Intel Xeon).", "Together these used 12 vCPU-hours."]}}